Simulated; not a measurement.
{"step": "Hf(CH3)(Cp)* → Hf(Cp)* + CH3*", "abbreviations": {"Cp": "cyclopentadienyl, C5H5"}, "face": "HfN(100)", "about": "Part of a network of reactions for the thermal atomic layer deposition of HfN on itself. The slab was cut from the crystal at rev-vdW-DF2's lattice (a = 4.529 Å), and is 6.9 Å thick, with its lowest 50% of atoms held and Hf and N outermost. In rev-vdW-DF2 it had the lowest surface energy of 6 endings with the film's own formula, of 6 low-index faces that aren't polar, each in its smallest cell. In rev-vdW-DF2's tests of this slab with Cl, CO and an adatom, a finer k-mesh than the energies' moved an energy of adsorption by up to 0.02 eV (1.1%), a wider cell (where the site was the same) by 0.01 eV (0.6%), and more held layers by 0.07 eV (3.0%), where the percentages are of those energies' mean size. Its low work function can bring the program's warning of density in the vacuum, but 7.5 Å more vacuum moved the energies of NH₃, NH₂ and Br by at most 0.001 eV (0.1% of their binding). Vibrations are taken on a rigid slab, so by the reduced mass the stretch of a bond to one of its N, other than H's, can be a quarter or more too low.", "method": "Plane-wave PAW DFT in our DFT code. rev-vdW-DF2 made the structures and vibrations, from starts that learned potentials proposed, and r²SCAN+rVV10, optB88-vdW and RPBE are single points on those structures. optB88-vdW is close kin to rev-vdW-DF2, so their agreement shows little, and RPBE has no dispersion, so it binds large fragments too weakly. A star marks what is adsorbed. Each fragment is alone in its cell on a clean face, where a film that grows is crowded and rough. Energies are electronic, with no zero-point energy unless they say so. The slab is Hf40N40, with its lowest 40 atoms held, in a cell of 1.03 nm² by 25 Å, with a dipole correction. Its k-mesh is 2×2 shifted for structures and 3×3 for energies, which are extrapolated from a Gaussian smearing of 0.2 eV. Each energy had a search for lower electronic states. rev-vdW-DF2's also tested for a magnet, and the other methods have spin only where it found one. Wavenumbers are with the slab held still, so by the reduced mass the stretch of a bond to one of its atoms is too low, by up to about half where that atom is much the lighter. Reactants and products are each at their lowest found, and apart, from runs that aren't among those timed here. Atoms count as bonded within 1.22 times the sum of their covalent radii plus 0.1 Å, and hollows of different stacking aren't told apart.", "search": "The learned potential PET-MAD began 18 scans and 40 guesses with the bonds half made, and refined the lowest, which it also tried at 24 other places. Another learned potential climbed from 32 copies of the lowest tops. DFT tried 4 of the lowest paths, and a lower one may exist. Moves between sites and conformers are taken to be faster than the step. One calculator jumped between all these structures, which is the likely cause of any warning on its trajectory's energy.", "known_errors": ["Against 15 barriers of small molecules on Ru, Rh, Ir and NiAl, derived from measurements (three are those of functionals that match molecular beams, one of them RPBE), the mean absolute error was 0.41 eV (46% of the mean size) in rev-vdW-DF2, 0.50 (55%) in r²SCAN+rVV10, 0.35 (39%) in optB88-vdW and 0.16 (18%) in RPBE. On average rev-vdW-DF2 put the 7 from the gas 0.56 eV (77%) too low, the 5 splittings on the surface 0.29 eV (31%) too low and the 3 recombinations 0.28 eV (22%) too high. In rev-vdW-DF2, 29 differences between them of over 0.2 eV (0.87 on average) were 58% off, and 86% had the right sign. So rev-vdW-DF2 missed our pass mark (0.2 eV and 25%, with differences under 50% off and 85% right in sign). RPBE met it. Trends between faces are barely tested. No measured case had a halogen, a precursor or a large ligand, or was on Mo or a silicide.", "In all 26 whole reactions that were checked against tabulated enthalpies (of metal halides, carbonyls and RuO₄), all four methods put the way from the gaseous precursor to the film too far uphill, by a mean 1.6 to 1.9 eV a molecule (47% to 57% of the mean size). Their spread doesn't show this error, and how it's shared among the steps is unknown.", "A random 162 steps were searched again on PET-MAD alone, about three times as hard and from another seed. In rev-vdW-DF2 its top was over 0.1 eV lower (about 14% of a typical barrier) in 24, and that much higher in 11. Only 10 of the lower ones were converged saddles that lead to the products, and those were at most 0.5 eV lower.", "As a test of the program alone, VASP made r²SCAN+rVV10 single points on the same structures for 1099 steps of smaller fragments without spin. Its barriers differed from our DFT code's by a mean 0.004 eV (0.6% of their mean size), and by at most 0.03."], "outcome": "The top is a saddle that was converged on DFT's forces, with a negative curvature along its mode. DFT relaxations from its two sides gave the structures before and after it. Those could stop at 0.05 eV/Å, so either may be a shelf and no true minimum.", "top_above_the_reactants_eV": {"rev-vdW-DF2": 1.29, "r²SCAN+rVV10": 1.21, "optB88-vdW": 1.21, "RPBE": 0.94, "range": "0.35 eV, 30% of their mean size (0.08 eV without RPBE)"}, "reaction_energy_eV": {"rev-vdW-DF2": 0.84, "r²SCAN+rVV10": 0.7, "optB88-vdW": 0.73, "RPBE": 0.21, "range": "0.63 eV, 102% of their mean size (0.14 eV without RPBE)", "signs": "agree"}, "rates": {"about": "By transition-state theory, at kT/h over the highest in free energy of the top and the two sides, with no tunnelling, diffusion or count of equivalent paths. Where two fragments meet, a constant is per site, and is to be multiplied by both coverages. The adsorbate's atoms vibrate harmonically on a rigid slab, with imaginary modes and those under 50 cm⁻¹ raised to that, which understates the entropy of what is loosely bound.", "°C": [200, 300, 400], "forward": {"rev-vdW-DF2_zero_point_change_to_the_top_eV": 0.02, "rev-vdW-DF2_prefactor_over_the_top_at_300_°C_per_s": "7.0e+12", "log10_rate_constant_per_s": {"rev-vdW-DF2": [-1.1, 1.3, 3.0], "r²SCAN+rVV10": [-0.3, 2.0, 3.6], "optB88-vdW": [-0.3, 2.0, 3.6], "RPBE": [2.6, 4.4, 5.7], "range": [3.7, 3.1, 2.7], "range_without_RPBE": [0.8, 0.7, 0.6]}}, "backward": {"rev-vdW-DF2_zero_point_change_to_the_top_eV": 0.0, "rev-vdW-DF2_prefactor_over_the_top_at_300_°C_per_s": "4.8e+11", "log10_rate_constant_per_s": {"rev-vdW-DF2": [6.9, 7.7, 8.3], "r²SCAN+rVV10": [6.3, 7.2, 7.9], "optB88-vdW": [6.6, 7.5, 8.1], "RPBE": [4.0, 5.3, 6.2], "range": [2.9, 2.4, 2.1], "range_without_RPBE": [0.6, 0.5, 0.4]}}}, "in_rev-vdW-DF2": {"apart": {"Hf(CH3)(Cp)*": "Hf to 4 Hf and 1 N; C to 1 Hf (×2)", "Hf(Cp)*": "Hf to 4 Hf and 1 N", "CH3*": "C to 1 Hf"}, "along_the_path": {"before": {"eV_against_the_top_on_the_structures_mesh": -1.24, "parting_Hf1–C2_Å": 2.28, "bonded": "Hf to 4 Hf and 1 N; C to 1 Hf (×2)"}, "top": {"eV_against_the_top_on_the_structures_mesh": 0.0, "parting_Hf1–C2_Å": 3.87, "bonded": "Hf to 4 Hf and 1 N; C to 2 Hf; H to 1 Hf"}, "after": {"eV_against_the_top_on_the_structures_mesh": -0.44, "parting_Hf1–C2_Å": 5.06, "bonded": "Hf to 4 Hf and 1 N; C to 1 Hf"}}, "at_the_top": {"bonds_to_the_slab_Å": {"Hf1–N(s)": [2.12], "Hf1–Hf(s)": [3.08, 3.13, 3.15, 3.17], "C2–Hf(s)": [2.51, 2.55], "H3–Hf(s)": [2.32]}, "own_bonds_Å": {"Hf1–C6": 2.52, "Hf1–C8": 2.54, "C6–C8": 1.42, "Hf1–C10": 2.53, "C8–C10": 1.42, "Hf1–C12": 2.5, "C10–C12": 1.42, "Hf1–C14": 2.49, "C6–C14": 1.42, "C12–C14": 1.43}, "bader_charge_e": -0.34, "bader_charges_e": {"Hf1": 0.92, "C2": -0.49, "C6": -0.16, "C8": -0.15, "C10": -0.16, "C12": -0.17, "C14": -0.17}, "work_function_eV": {"clean": 2.87, "with_it": 3.55}, "d_band_centre_of_the_bonded_atoms_when_clean_eV": 1.44, "moment_of_the_cell_μB": 1.25, "largest_move_of_a_slab_atom_Å": 0.28, "wavenumbers_cm-1": "41i 38 45 54 88 96 127 171 247 266 271 273 357 423 591 593 594 751 758 767 823 829 843 857 999 999 1048 1052 1116 1161 1243 1335 1347 1358 1394 1420 1421 2663 2918 2997 3124 3127 3140 3142 3152", "structure_Å": "Hf1 0.00 0.00 2.07; C2 0.58 3.82 2.08; H3 0.69 4.94 2.22; H4 -0.28 3.52 2.70; H5 1.51 3.48 2.58; C6 -0.68 0.87 4.34; H7 -1.28 1.78 4.40; C8 -1.18 -0.45 4.28; H9 -2.23 -0.74 4.27; C10 -0.07 -1.34 4.22; H11 -0.12 -2.42 4.17; C12 1.12 -0.56 4.24; H13 2.13 -0.94 4.23; C14 0.74 0.81 4.31; H15 1.41 1.67 4.36; Hf(s) 2.12 -0.90 -0.04; Hf(s) -1.00 -2.00 -0.05; Hf(s) 1.02 2.27 0.11; Hf(s) -2.03 1.13 -0.06; N(s) 0.05 0.12 -0.04; Hf(s) 0.08 5.10 -0.02"}}, "run_times": ["a search for a fragment's poses with the learned potential PET-MAD (95 atoms): 715 s on 16 vCPUs (Intel Xeon).", "a search for a step's saddles with the learned potential PET-MAD (95 atoms): 2,134 s on 16 vCPUs (AMD EPYC).", "rev-vdW-DF2 search for a saddle and its ends in our DFT code, with the learned potential PET-MAD choosing the steps, 2 runs (95 atoms): 1,800 to 2,998 s each on 16 vCPUs (AMD EPYC).", "rev-vdW-DF2 relaxation of a slab in our DFT code (80 atoms): 41 s on 16 vCPUs (AMD EPYC).", "rev-vdW-DF2 single point on a slab in our DFT code, with a search for lower electronic states, 3 runs (80 to 95 atoms): 50 to 2,998 s each on 16 vCPUs (AMD EPYC, Intel Xeon).", "r²SCAN+rVV10 single point on a slab in our DFT code, with a search for lower electronic states, 2 runs (80 to 95 atoms): 185 to 1,433 s each on 16 vCPUs (AMD EPYC, Intel Xeon).", "optB88-vdW single point on a slab in our DFT code, with a search for lower electronic states, 2 runs (80 to 95 atoms): 68 to 594 s each on 16 vCPUs (AMD EPYC, Intel Xeon).", "RPBE single point on a slab in our DFT code, with a search for lower electronic states, 2 runs (80 to 95 atoms): 60 to 415 s each on 16 vCPUs (AMD EPYC).", "searches for saddles and their ends with a learned potential, and not DFT (95 atoms): 28 s on one shared H100.", "rev-vdW-DF2 force constants of an adsorbate by finite differences in our DFT code, 3 runs (95 atoms): 904 to 1,709 s each on 16 vCPUs (AMD EPYC, Intel Xeon)."]}